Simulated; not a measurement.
{"formula": "BaCuScTe2Se", "space_group": "Cmcm", "property": "point defect", "of": {"defect": "Sc vacancy"}, "method": {"name": "r²SCAN+rVV10 supercell at one k-point, searched from several starting structures in PBEsol, corrected for its size, and set against HSE06's band edges", "program": "VASP 6.6.1, with our DFT code for the band edges and the permittivity, and pydefect 0.10.1 for the correction"}, "notes": ["Charges from +1 to −3 were calculated, in a supercell of 48 atoms whose images lie 9.6 Å apart. There, at one mean-value k-point, away from Γ, VASP relaxed 27 defect structures with PBEsol, and then, with r²SCAN+rVV10, the best at each charge that the defect held. A relaxation stops, often at its first step in the second functional, once it is predicted to gain under 4 meV more in the first or 8 meV in the second, and that gain is counted. One that runs out of steps may have up to 50 meV left. The size correction (after Kumagai and Oba) uses a static permittivity of 15 to 25 by axis.", "The remaining notes are on the crystal's structure and ground state.", "r²SCAN+rVV10 puts Cu's and Ag's filled d levels too high, so such a compound's gap is typically 0.6 to 1.1 eV too narrow, and can close.", "With spin–orbit coupling a gap in r²SCAN+rVV10 is usually too narrow, so it needn't be nearer the real one than the gap without."], "caution": "Some of these results are doubtful; see the notes after them.", "values": {"host_band_gap_eV": 1.01, "stable_charges": [1, -1, -3], "further_charges_may_be_stable": true, "transition_levels": [{"charges": "+1/-1", "above_valence_band_eV": null, "below_conduction_band_eV": null}, {"charges": "-1/-3", "above_valence_band_eV": 0.27, "below_conduction_band_eV": 0.75}], "formation_energy_with_fermi_level_at_valence_band_top_eV": {"+1": 2.26, "-1": 2.48, "-3": 3.01}, "formation_energy_with_fermi_level_in_mid_gap_eV": 1.49, "growth_for_these_energies": {"favours_the_defect": "most", "chemical_potentials_from_elements_at_0_K_eV": {"Sc": -3.76}, "in_equilibrium_with": ["solid BaCuScSe₃ from OQMD", "solid BaCuScTe₃ from OQMD", "solid BaTe₂ from the Materials Project", "solid Cu₅Te₄ from our own calculations", "solid BaSc₂Se₄ (structure by analogy)"]}, "opposite_growth": {"chemical_potentials_from_elements_at_0_K_eV": {"Sc": -3.5}, "in_equilibrium_with": ["elemental Cu", "solid BaCuScSe₃ from OQMD", "solid BaCuScTe₃ from OQMD", "solid BaSc₂Se₄ (structure by analogy)", "solid BaTe from the Materials Project"], "adds_to_formation_energy_eV": 0.26}}, "structure": {"cell": {"a": 4.225, "b": 14.522, "c": 10.556}, "sites": [["Ba", "4c", 0, 0.2656, 0.25], ["Cu", "4c", 0, 0.5277, 0.25], ["Sc", "4a", 0, 0, 0], ["Te", "8f", 0, 0.3652, 0.5535], ["Se", "4c", 0, 0.9393, 0.25]], "relaxed_in": "r²SCAN+rVV10", "starting_structure": "a calculated one from the Open Quantum Materials Database"}, "ground_state": {"method": "r²SCAN+rVV10", "program": "our DFT code", "energy_above_hull_meV_per_atom": 4, "magnetic_order": "none"}, "notes_on_the_results": {"notes": ["Aligned by the mean electrostatic potential, HSE06's valence-band top lies 0.36 eV below r²SCAN+rVV10's, and its conduction-band bottom 0.14 eV above r²SCAN+rVV10's, whose gap is 0.51 eV with the supercell's settings. These values leave out spin–orbit coupling, which narrows the ground state's gap by 0.14 eV. Unless it is said below, a deep level stays put while those edges move, so its depth changes by that edge's shift.", "The level (−1/−3) takes more than one electron at once, but there the charge −2 lies 0.04 eV higher, so near that a negative U isn't shown. It isn't clear whether one of its orbitals shifts with a band edge from r²SCAN to HSE06, which leaves its donor level and its acceptor level unsettled.", "At a charge of −3, its 2 nearest Se (at first 2.78 Å away) move about 0.1 Å outwards, and its 4 nearest Te (at first 2.93 Å away) move about 0.05 Å outwards. At a charge of −1, its 2 nearest Se (at first 2.78 Å away) move about 0.15 Å outwards, and its 4 nearest Te (at first 2.93 Å away) move by up to 0.2 Å outwards and 0.6 Å inwards, and two Te have formed a bond of 2.89 Å. At a charge of +1, one Te atom nearby moves 2.3 Å, into the empty site, and then has 1 Cu at 2.66 Å, 2 Se at 2.80 to 3.05 Å and 2 Te at 3.00 to 3.07 Å.", "These energies put the crystal 4 meV per atom above its competing phases of other formulas, which is within the functional's error, so it is taken as level with them, which narrows the chemical potentials' range or fixes them.", "The following capture's numbers are only for information, and aren't settled, since the energy of one of its two charges isn't. At a charge of −1 the defect can capture an electron from the conduction-band bottom, which frees 0.71 eV. The atoms then move, by 11.2 amu^½ Å in mass-weighted distance, and give 1.01 eV to phonons, which is more than that, so it gives off no light. By the forces that set off that motion, the phonons' mean energy is 11 meV, and so the Huang–Rhys factor is 91. The two states' parabolas cross 0.02 eV up, which is the classical barrier to capture without light. Any error in HSE06's gap passes into these energies. This capture is at the level (−1/−2), 0.31 eV above the valence-band top and 0.71 eV below the conduction-band bottom. That isn't among the levels above, since the state at a charge of −2 misses being stable by 0.04 eV where it comes nearest. In that state, with one unpaired electron and 56% of the atoms' spin on four Te and four Cu, its 2 nearest Se (at first 2.78 Å away) move about 0.05 Å outwards, and its 4 nearest Te (at first 2.93 Å away) move by under 0.05 Å on average.", "At a charge of −1 or above, the vacancy's holes can bond the anions around it in many ways. So further starting structures brought those anions together, or moved one towards the empty site. The most promising new structures, if any, were also relaxed in r²SCAN+rVV10, and count where it finds them clearly lower. A still lower one isn't ruled out. The spin isn't settled, since with two unpaired electrons the charge of −1 lies only about 0.01 eV higher than with none.", "These numbers aren't settled, and are only for information. With the Fermi level at the valence-band top, the formation energy came out at 2.79 eV at a charge of −2. Counted from the valence-band top, the runs put the level (+1/−1) at 0.11 eV.", "With the Fermi level less than 0.01 eV below the conduction-band bottom its energy is below zero, so it would form until it had pushed the Fermi level back.", "Each charge's spin was chosen at a k-point that splits degenerate levels, and in PBEsol unless another came close there, so a higher one may be the true one. At a charge of +1 it has in effect become Te on Sc's site beside a vacancy of Te. No barrier to that change was calculated, so a plain vacancy may persist, with other levels. Only the nearest neighbours are listed, so longer bonds may be left out."], "on_the_method": {"known_error": "This sort of defect wasn't checked systematically, but donors' levels deeper than 0.1 eV were 0.4 eV from measured ones on average, and anion vacancies' 0.6 eV; formation energies were 0.5 eV off for Schottky and Frenkel pairs, nearly all in halides, and a like calculation of neutral oxygen vacancies was 0.8 eV off."}}, "run_times": {"this_property": ["Our DFT code, r²SCAN single point, 2 runs (12 atoms): 16 s (48 k-points) and 30 s (144 k-points) on 4 vCPUs (AMD EPYC).", "Our DFT code, r²SCAN single point with band energies (12 atoms, 96 k-points, bands at 99 k-points): 16 s on 16 vCPUs (AMD EPYC).", "Our DFT code, r²SCAN single point with band energies (12 atoms, 96 k-points, bands at 8 k-points): 22 s on 4 vCPUs (AMD EPYC).", "Our DFT code, HSE06 single point with band energies (12 atoms, 81 k-points, bands at 1 k-point): 3.4 min on 16 vCPUs (AMD EPYC).", "Our DFT code, HSE06 single point (12 atoms, 81 k-points): 3.7 min on 16 vCPUs (AMD EPYC).", "Our DFT code, r²SCAN single point with band energies (12 atoms, 81 k-points, bands at 4 k-points): 14 s on 4 vCPUs (Intel Xeon).", "Our DFT code, r²SCAN DFPT Γ-point phonons, permittivity and Born charges with their ground state (12 atoms, 96 k-points, 324-point k-mesh for the density and further k-points of its own for the field's response): 3.1 min on 16 vCPUs (AMD EPYC).", "pydefect, finite-size charge corrections, 32 runs: 2 to 3 s each on 4 vCPUs (AMD EPYC), summing to 70 s.", "Its runs, timed or not, include those on the perfect crystal, and any on an element, but not those behind its hull of competing phases."]}}